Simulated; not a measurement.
{"formula": "TlPdCl3", "space_group": "Pm-3m", "property": "relaxed structure and formation energy", "method": {"name": "r²SCAN", "program": "our DFT code", "known_error": "On oxides and halides in our tests, it missed measured formation enthalpies by 0.07 eV per atom and volumes by 1% on average. Its competing phases and elements may have used any of our builds. Put on one zero, their energies agreed within 0.13 meV per atom in nine of ten, but about one magnetic run in fifty ended in another state."}, "notes": ["A learned potential took the relaxation's first steps, and DFT finished it. No distortion of lower symmetry was looked for, except any that an order of spins or orbitals brings, so the crystal may be unstable against one.", "The values with spin–orbit coupling rest on a further run, with no atom moved and the spins started along c. All the others leave it out. In our tests on six compounds, our DFT code and VASP differed by 0.01 eV per atom on average in the coupling's effect on the formation energy.", "The hull is built from a list of measured and predicted phases of these elements, in the same method. Most of those were relaxed by a learned potential and then loosely by DFT, which in a few left the potential's cell as it was.", "In our tests the cohesive energies of 22 transition metals missed by 0.4 eV per atom on average, and a compound carries its elements' errors in proportion.", "Without spin–orbit coupling, which lowers free atoms of Tl, Pb, Bi and Po, the cohesive energy is too high.", "The formation energy is relative to hcp Tl, fcc Pd (ferromagnetic in r²SCAN, unlike the real metal; the moments lower that metal by about 10 meV per Pd atom) and Cl₂ molecules.", "Its gap is called direct or indirect in the zone of the magnetic cell, which is twice as large as the crystal's primitive cell and folds its bands.", "r²SCAN can choose the wrong magnetic order, or give one to a crystal that really has none."], "caution": "Some of these results are doubtful; see the notes after them.", "values": {"formation_energy_eV_per_atom": -0.899, "energy_above_hull_meV_per_atom": 6, "cohesive_energy_eV_per_atom": 2.91, "band_gap_eV": 0.3, "gap_is_direct": false, "least_direct_gap_eV": 0.86, "density_g_per_cm3": 5.74, "volume_Å3_per_atom": 24.13, "magnetic_order": "antiferromagnetic", "kind_of_order_is_decided_in_this_method": true, "net_moment_μB_per_formula_unit": 0.0, "formation_energy_with_spin_orbit_eV_per_atom": -0.86, "band_gap_with_spin_orbit_eV": 0.33, "dimensions_of_bonding": 3, "is_polar": false, "nearest_neighbours_Å": {"Pd–Cl": 2.47, "Tl–Cl": 3.49}, "neighbours": {"Tl": "12 Cl at 3.49 Å [TlCl₁₂ cuboctahedron]", "Pd": "6 Cl at 2.47 Å [PdCl₆ octahedron]", "Cl": "2 Pd at 2.47 Å (180° apart) and 4 Tl at 3.49 Å"}, "lowest_mixture_of_other_formulas": [{"formula": "Tl2PdCl4", "space_group": "P4/mmm", "share_of_atoms": 0.7, "formation_energy_eV_per_atom": -1.005, "structure_is_from": "the Materials Project"}, {"formula": "PdCl2", "space_group": "R-3", "share_of_atoms": 0.3, "formation_energy_eV_per_atom": -0.67, "structure_is_from": "the Materials Project"}], "energy_above_that_mixture_meV_per_atom": 6}, "structure": {"cell": {"a": 4.941}, "sites": [["Tl", "1a", 0, 0, 0], ["Pd", "1b", 0.5, 0.5, 0.5], ["Cl", "3c", 0, 0.5, 0.5]], "relaxed_in": "r²SCAN", "before_relaxation": {"source": "a calculated one from the Alexandria database", "space_group": "Pm-3m", "cell": {"a": 4.956}, "sites": [["Tl", "1a", 0, 0, 0], ["Pd", "1b", 0.5, 0.5, 0.5], ["Cl", "3c", 0, 0.5, 0.5]]}}, "notes_on_the_results": {"notes": ["Through its 12 Cl, Tl shares faces with 6 Tl and 8 Pd, and corners with 12 Tl. Through its 6 Cl, Pd shares faces with 8 Tl, and corners with 6 Pd (Pd–Cl–Pd 180°).", "An estimate puts this formula's other structure higher. It rests on a stored DFT result in our DFT code's r²SCAN+rVV10, shifted by a fit to the scale of our DFT code's r²SCAN. Only the shift depends on a structure that a learned potential relaxed. The nearest is in space group P-1, and is estimated to lie about 35 meV per atom higher.", "The relaxed crystal is itself among the listed phases, one from our own calculations.", "Without a U, the gap in r²SCAN of a compound with moments on an open d shell can be several times too narrow."]}, "run_times": {"relaxation_and_ground_state": ["The learned potential PET-MAD, first guess at the structure, which DFT may not use (5 atoms): 12 s on 4 vCPUs (AMD EPYC).", "Our DFT code, r²SCAN single point, 8 runs: from 5 s (5 atoms, 256 k-points, light settings) to 28 s (10 atoms, 128 k-points, spin-polarised, light settings) on 4 vCPUs (Intel Xeon), summing to 90 s.", "Our DFT code, r²SCAN relaxation, 4 runs (5 atoms): from 9 s (500 k-points, 4 steps) to 24 s (686 k-points, 4 steps) on 4 vCPUs (Intel Xeon), summing to 65 s.", "Our DFT code, r²SCAN relaxation, 2 runs (10 atoms, spin-polarised): 3 s (6×6×6 k-mesh, 4 steps) and 4 s (5×5×5 k-mesh, 5 steps) on 16 vCPUs (AMD EPYC).", "Our DFT code, r²SCAN single point with band energies, 3 runs (10 atoms, spin-polarised): from 10 s (4×4×4 k-mesh, bands at 9 k-points) to 26 s (6×6×6 k-mesh, bands at 29 k-points) on 4 vCPUs (Intel Xeon), summing to 54 s.", "Our DFT code, r²SCAN+SOC single point with band energies (10 atoms, 4×4×4 k-mesh, bands at 9 k-points): 10 s on 16 vCPUs (Intel Xeon).", "Together these used 19 vCPU-minutes."]}}